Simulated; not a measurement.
{"formula": "Mn2NiRh9", "space_group": "P4/mmm", "property": "magnetic ground state among collinear orders", "method": {"name": "r²SCAN", "program": "dft", "known_error": "On metals of V to Ni other than oxides and halides in our tests, it told rightly whether a magnet has a net moment or is an antiferromagnet in 82 of 96, made strong magnets' net moments 14% too large on average, and gave moments to 13 of 22 that have no magnetic order. Its competing phases and elements may have used any of our builds. Put on one zero, their energies agreed within 0.13 meV per atom in nine of ten, but about one magnetic run in fifty ended in another state."}, "notes": ["The moments are spins alone, and a site's is that within a sphere whose radius is about 0.4 of its atom's shortest bond.", "A label such as Rh1 counts that element's sites, in the structure's order.", "Moments that are too large can reverse the polarisation's sign, as they do in iron.", "In our tests r²SCAN made most magnetic metals' net moments too large, a few by over half. A weak moment can be several times too large, and even a large one may not be real."], "caution": "Some of these results are doubtful; see the notes after them.", "values": {"magnetic_order": "ferrimagnetic", "kind_of_order_is_decided_in_this_method": true, "net_moment_μB_per_formula_unit": 2.62, "magnetisation_T": 0.19, "site_moments_μB": {"Mn": [3.72, -3.69], "Ni": 1.0, "Rh1": 0.4, "Rh2": -0.05, "Rh3": [0.12, 0.06], "Rh4": [0.4, 0.22]}, "spin_polarisation_at_fermi_level_percent": -8, "list_of_orders": [{"order": "the ground state's order (spins opposed in none of the Mn–Mn pairs at 3.77 Å, all at 3.80 Å and all at 7.60 Å)", "energy_meV_per_magnetic_atom": -91}, {"order": "parallel spins on Mn with Ni and Rh1 opposed", "energy_meV_per_magnetic_atom": -80}, {"order": "spins opposed in all of the Mn–Mn pairs at 3.77 Å, none at 3.80 Å and none at 7.60 Å", "energy_meV_per_magnetic_atom": -77}, {"order": "spins opposed in half of the Mn–Mn pairs at 3.77 Å, none at 3.80 Å and all at 7.60 Å", "energy_meV_per_magnetic_atom": -76}, {"order": "parallel spins", "energy_meV_per_magnetic_atom": 0}]}, "structure": {"cell": {"a": 3.775, "c": 11.382}, "sites": [["Mn", "2g", 0, 0, 0.3315], ["Ni", "1a", 0, 0, 0], ["Rh", "1c", 0.5, 0.5, 0], ["Rh", "2e", 0, 0.5, 0.5], ["Rh", "2h", 0.5, 0.5, 0.3321], ["Rh", "4i", 0, 0.5, 0.1625]], "relaxed_in": "r²SCAN", "starting_structure": "a calculated one from the Alexandria database"}, "ground_state": {"method": "r²SCAN", "program": "dft", "energy_above_hull_meV_per_atom": 30}, "notes_on_the_results": {"notes": ["By their coarse meshes of k-points, the list's energies can be several meV off.", "The polarisation is averaged over about 0.1 eV, and is negative since it favours the minority spin.", "Spins are opposed in half of the Mn–Ni pairs at 3.77 Å and in none of the Mn–Mn pairs at 3.77 Å.", "This is the lowest state found from 13 collinear starts. The list's distances and energies, per Mn or Ni atom, are from rougher runs with fewer k-points, on the structure relaxed from parallel spins. With the two compared states relaxed and with the full k-points, this state lies 12.7 meV per Mn or Ni atom below the state whose large Mn spins are parallel. The list leaves out further states, from −70 up.", "In its magnetic order, a distortion shifts atoms by up to 0.04 Å, which is averaged out in the structure that is given."]}}